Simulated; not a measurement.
{"conductor": "Co (hcp)", "space_group": "P6_3/mmc (194)", "shape": "a free-standing wire along [10-10]", "atoms_in_the_bare_cut's_repeat": "Co24", "nominal_diameter_nm_at_PBEsol's_lattice": 0.86, "series": ["The wires of Co (hcp) along [10-10]", "Conductors' bare wires of about 0.8 nm in diameter"], "about": "The ballistic conductance counts the channels that are open along the current, with the atoms at rest. It's the most that this perfect periodic structure could pass, with ideal contacts, and isn't a resistivity: a real line conducts far less once it's longer than a mean free path, and roughness can scatter its surface's states most.", "method": "Plane-wave PAW DFT in VASP, in PBEsol, r²SCAN and RPBE, at 450 eV, with the datasets Co, about 11 Å of vacuum and no dipole correction. The structure is PBEsol's, and in r²SCAN and RPBE it's scaled evenly to that method's own bulk volume, without being relaxed again. The self-consistent run, which gives the work function, has a Gaussian smearing of 0.06 eV, and k-points that span 60 Å or more. In its fixed potential we took the bands and their slopes at 45 k-points in PBEsol, on a mesh that is 3 times as fine near the Fermi level. Our own script then continued each level linearly across its cell of that mesh, found the chemical potential at 300 K, and averaged the number of open channels over the electrons' energies. The bulk's values are calculated likewise, along the same direction. The nominal diameter and cross-section are those of a cylinder that holds the conductor's atoms at the bulk's mean volume for an atom. The excess energy is at 0 K, over as much of the bulk crystal as its atoms make. 1 fΩ m² is 10⁻¹⁵ Ω m², and one quantum is 77.5 µS.", "structure_found_by": "Of the round cuts of about this diameter through the crystal, we took the one that breaks the fewest bonds for its girth, by a count of bonds and not by DFT. It keeps PBEsol's bulk lattice along its axis, in the shortest repeat. PBEsol relaxed all its atoms, both as cut and from a shaken start with no symmetry. The shaken one ended no lower, to within 8 meV, so PBEsol then relaxed the other. Longer repeats and other packings weren't searched, so it needn't be the lowest form, and a real wire might reconstruct or break up. PBEsol's relaxation has 0.1 eV of smearing, and k-points that span 40 Å or more. With those it also tried a start with parallel moments and one with mixed signs. As in the bulk, it was relaxed with moments, and the lowest state was kept. The other methods start from its moments. Each method's final run also started from larger moments, whose state is taken, with no further relaxation, if it's over 3 meV lower. PBEsol was also searched again with its final run's settings, from parallel and mixed moments, and the lowest settled state is taken if it's over 3 meV lower, in that method alone and with no further relaxation. Another magnetic order may be lower still.", "tests": "Our sums gave free electrons' exact conductance within 1% in one, two and three dimensions, but they can miscount at a node or a small gap, usually upwards, unless the mesh there is very fine. Several metals' bulk conductances are within about 1% of those that a second code, our DFT code, gave by another method, and CoSi's and CuAl2's within 3%. A finer mesh moved most tested bulks' by at most about 1%. In six wires, of Cu, Ru, Mo, NiAl, CoSi and NbAs, a cutoff of 600 eV, 5 Å more vacuum or denser k-points in the self-consistent run moved r²SCAN's conductance by at most 1.3%, its excess energy by 0.2% and its work function by 0.09 eV (2%). Two other settings matter more. ", "lab_check": "The conductance hasn't been checked against measurements. The work functions missed our check, on 24 clean faces of ten elements, in films of 1.5 nm or more, against Derry, Kern and Worth's recommended values (as arXiv:1902.07811 quotes them). On average r²SCAN's were 0.28 eV (5.9%) off, PBEsol's 0.20 eV (4.2%) and RPBE's 0.41 eV (8.7%), mostly too low, where our mark was 5%. Their changes between faces were 38 to 43% off, against a mark of 35%, though about 89% had the right sign.", "doubts": ["Some of these results are doubtful; see the notes after them."], "results": {"PBEsol": {"ballistic_conductance_along": {"[10-10]": {"in_quanta_of_2e2_over_h": 7.44, "per_area_of_the_cross_section_per_fOhm_m2": 0.988, "the_bulk's_per_fOhm_m2": 1.09, "over_the_bulk's": 0.909, "quanta_with_the_chemical_potential_shifted_by_eV": {"-0.2": 6.12, "-0.1": 6.71, "+0.1": 7.79, "+0.2": 8.25}, "percent_in_the_up_spin": 53, "conductivity_over_the_bulk's_if_all_states_had_one_lifetime": 0.843}}, "density_of_states_at_the_chemical_potential_per_eV_and_atom_of_the_conductor": 1.32, "the_bulk's_density_of_states": 0.832, "work_function_eV": 4.39, "excess_energy_eV_per_atom": 0.934, "excess_energy_per_nominal_surface_J_m2": 3.12, "moments_in_the_atoms'_spheres_muB": {"least": 1.58, "most": 1.86, "sum": 41.3}}, "r²SCAN": {"lengths_scaled_by": 1.0093, "ballistic_conductance_along": {"[10-10]": {"in_quanta_of_2e2_over_h": 5.98, "per_area_of_the_cross_section_per_fOhm_m2": 0.779, "the_bulk's_per_fOhm_m2": 1.03, "over_the_bulk's": 0.757, "quanta_with_the_chemical_potential_shifted_by_eV": {"-0.2": 6.4, "-0.1": 6.01, "+0.1": 6.22, "+0.2": 5.21}, "percent_in_the_up_spin": 63, "conductivity_over_the_bulk's_if_all_states_had_one_lifetime": 0.694}}, "density_of_states_at_the_chemical_potential_per_eV_and_atom_of_the_conductor": 0.793, "the_bulk's_density_of_states": 0.786, "work_function_eV": 4.37, "excess_energy_eV_per_atom": 0.828, "excess_energy_per_nominal_surface_J_m2": 2.72, "moments_in_the_atoms'_spheres_muB": {"least": 1.86, "most": 2.08, "sum": 46.8}}, "RPBE": {"lengths_scaled_by": 1.0247, "ballistic_conductance_along": {"[10-10]": {"in_quanta_of_2e2_over_h": 8.01, "per_area_of_the_cross_section_per_fOhm_m2": 1.01, "the_bulk's_per_fOhm_m2": 1.04, "over_the_bulk's": 0.978, "quanta_with_the_chemical_potential_shifted_by_eV": {"-0.2": 5.92, "-0.1": 6.87, "+0.1": 7.69, "+0.2": 6.12}, "percent_in_the_up_spin": 56, "conductivity_over_the_bulk's_if_all_states_had_one_lifetime": 0.888}}, "density_of_states_at_the_chemical_potential_per_eV_and_atom_of_the_conductor": 1.42, "the_bulk's_density_of_states": 0.903, "work_function_eV": 4.15, "excess_energy_eV_per_atom": 0.732, "excess_energy_per_nominal_surface_J_m2": 2.33, "moments_in_the_atoms'_spheres_muB": {"least": 1.71, "most": 1.93, "sum": 43.3}}}, "agreement_on_the_conductance_per_area": {"[10-10]": {"range_across_methods_as_percent_of_their_mean": 25, "it_is": "within 3% of the bulk's in at least one method"}}, "inside_the_wire": {"about": "In PBEsol. The shares of the conductance along [10-10] weigh each state by its projections on the atoms' spheres, which favour d orbitals.", "a_bond_joins_atoms_of_the_ideal_cut_within_A": 2.92, "percent_of_the_bulk's_bonds_lost": 27, "mean_change_in_a_bond's_length_percent": -1.7, "widest_distance_across_between_nuclei_A": 7.4, "percent_of_atoms_that_lost_a_bond": 75, "percent_of_the_conductance_on_those": 76}, "structure_in_PBEsol": {"repeat_A": [[4.2504, 0.0, 0.0]], "currents'_directions": {"[10-10]": [1.0, 0.0, 0.0]}, "atoms_A": [["Co", 2.838, 4.675, 9.11], ["Co", 1.412, 4.675, 7.085], ["Co", 0.717, 3.462, 9.077], ["Co", 3.533, 3.462, 7.117], ["Co", 0.717, 5.888, 9.077], ["Co", 3.533, 5.888, 7.117], ["Co", 1.405, 2.201, 7.097], ["Co", 2.846, 2.201, 9.098], ["Co", 2.846, 7.149, 9.098], ["Co", 1.405, 7.149, 7.097], ["Co", 1.408, 4.675, 11.013], ["Co", 2.842, 4.675, 5.182], ["Co", 3.527, 3.456, 10.997], ["Co", 3.527, 5.895, 10.997], ["Co", 0.724, 3.455, 5.198], ["Co", 0.724, 5.894, 5.198], ["Co", 3.544, 1.121, 7.15], ["Co", 0.706, 1.121, 9.045], ["Co", 0.706, 8.229, 9.045], ["Co", 3.544, 8.229, 7.15], ["Co", 1.421, 2.348, 10.973], ["Co", 2.83, 2.348, 5.221], ["Co", 1.421, 7.002, 10.973], ["Co", 2.83, 7.002, 5.221]], "their_moments_muB": [1.62, 1.62, 1.57, 1.57, 1.57, 1.57, 1.66, 1.66, 1.66, 1.66, 1.68, 1.68, 1.7, 1.7, 1.7, 1.7, 1.85, 1.85, 1.85, 1.85, 1.83, 1.83, 1.83, 1.83]}, "notes_on_the_results": {"doubts": ["A start with moments didn't settle or gave no result, so a lower magnetic state may be missed.", "In PBEsol a start from larger moments didn't settle or gave no result."]}, "run_times": ["PBEsol relaxation of a bulk crystal, in VASP, 2 runs (2 atoms): 19 to 57 s each on 16 vCPUs (AMD EPYC).", "PBEsol bands of a bulk crystal, in VASP (2 atoms): 169 s on 16 vCPUs (AMD EPYC).", "r²SCAN relaxation of a bulk crystal, in VASP, 2 runs (2 atoms): 47 to 175 s each on 16 vCPUs (AMD EPYC).", "r²SCAN bands of a bulk crystal, in VASP (2 atoms): 511 s on 16 vCPUs (AMD EPYC).", "RPBE relaxation of a bulk crystal, in VASP, 2 runs (2 atoms): 31 to 58 s each on 16 vCPUs (AMD EPYC).", "RPBE bands of a bulk crystal, in VASP (2 atoms): 154 s on 16 vCPUs (AMD EPYC).", "PBEsol relaxation of a wire, in VASP, 3 runs (24 atoms): 332 to 1,244 s each on 32 vCPUs (AMD EPYC, Intel Xeon).", "PBEsol single point of a wire, in VASP, 6 runs (24 atoms): 305 to 11,488 s each on 32 vCPUs (AMD EPYC, Intel Xeon).", "PBEsol bands of a wire, in VASP (24 atoms): 2,161 s on 32 vCPUs (AMD EPYC).", "PBEsol single point of a bulk crystal, in VASP (2 atoms): 155 s on 16 vCPUs (Intel Xeon).", "r²SCAN bands of a wire, in VASP (24 atoms): 4,016 s on 32 vCPUs (AMD EPYC).", "r²SCAN single point of a wire, in VASP (24 atoms): 1,348 s on 32 vCPUs (AMD EPYC).", "r²SCAN single point of a bulk crystal, in VASP (2 atoms): 481 s on 16 vCPUs (AMD EPYC).", "RPBE bands of a wire, in VASP (24 atoms): 2,098 s on 32 vCPUs (AMD EPYC).", "RPBE single point of a wire, in VASP (24 atoms): 499 s on 32 vCPUs (Intel Xeon).", "RPBE single point of a bulk crystal, in VASP (2 atoms): 329 s on 16 vCPUs (AMD EPYC)."]}